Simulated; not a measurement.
{"formula": "CuGa2AsTe2", "space_group": "I-4m2", "property": "point defect", "of": {"defect": "Mg on Cu's site"}, "method": {"name": "r²SCAN+rVV10 supercell at one k-point, searched from several starting structures in PBEsol, corrected for its size, and set against HSE06's band edges", "program": "VASP 6.6.1, with our DFT code for the band edges and the permittivity, and pydefect 0.10.1 for the correction", "known_error": "Twenty donors' levels were 0.15 eV from measured ones on average, but the seven deeper than 0.1 eV were 0.4 off and the worst 1.4; formation energies were 0.5 eV off for Schottky and Frenkel pairs, nearly all in halides, and a like calculation of neutral oxygen vacancies was 0.8 eV off."}, "notes": ["Only the nearest neighbours are listed, so longer bonds may be left out.", "The remaining notes are on the crystal's structure and ground state.", "The ground state's two gaps alone don't show whether spin–orbit coupling has inverted the bands.", "r²SCAN+rVV10 puts Cu's and Ag's filled d levels too high, so such a compound's gap is typically 0.6 to 1.1 eV too narrow, and can close.", "With spin–orbit coupling a gap in r²SCAN+rVV10 is usually too narrow, unless the bands are inverted, so it needn't be nearer the real one than the gap without."], "caution": "Some of these results are doubtful; see the notes after them.", "structure": {"cell": {"a": 4.141, "c": 17.755}, "sites": [["Cu", "2a", 0, 0, 0], ["Ga", "4e", 0, 0, 0.3266], ["As", "2c", 0, 0.5, 0.25], ["Te", "4f", 0, 0.5, 0.582]], "relaxed_in": "r²SCAN+rVV10", "starting_structure": "a calculated one, made by putting other elements into a structure from the Materials Project or the Crystallography Open Database and relaxing it with the learned potential PET-OMat"}, "values": {"host_band_gap_eV": 0.94, "stable_charges": [1, 0], "transition_levels": [{"charges": "+1/0", "above_valence_band_eV": 0.93, "below_conduction_band_eV": 0.01, "kind": "shallow donor"}], "formation_energy_with_fermi_level_at_valence_band_top_eV": {"+1": 0.31, "0": 1.25}, "formation_energy_with_fermi_level_in_mid_gap_eV": 0.78, "growth_for_these_energies": {"favours_the_defect": "most", "chemical_potentials_from_elements_at_0_K_eV": {"Mg": -1.63, "Cu": -0.02}, "in_equilibrium_with": ["the phases into which the crystal would decompose, in its place", "solid CuGaTe₂ from the Materials Project", "solid GaTe from the Materials Project", "solid MgTe from the Materials Project"]}}, "ground_state": {"method": "r²SCAN+rVV10", "program": "our DFT code", "energy_above_hull_meV_per_atom": 17, "magnetic_order": "none"}, "notes_on_the_results": {"notes": ["Charges from +1 to −1 were calculated, in a supercell of 54 atoms whose images lie 12.4 Å apart. There, at one mean-value k-point, away from Γ, VASP relaxed ten defect structures with PBEsol, and then, with r²SCAN+rVV10, the best at each charge that the defect held. A relaxation stops, often at its first step in the second functional, once it is predicted to gain under 4 meV more in the first or 8 meV in the second, and that gain is counted. One that runs out of steps may have up to 50 meV left. The size correction (after Kumagai and Oba) uses a static permittivity of 12.3 to 12.5 by axis, from our DFT code's perturbation theory with r²SCAN. That functional gives this crystal a direct gap of only 0.42 eV, so the permittivity is a rough one, from a coarse k-mesh that avoids the points of high symmetry.", "Aligned by the mean electrostatic potential, HSE06's valence-band top lies 0.36 eV below r²SCAN+rVV10's, and its conduction-band bottom 0.19 eV above r²SCAN+rVV10's, whose gap is 0.40 eV with the supercell's settings. These values leave out spin–orbit coupling, which narrows the ground state's gap by 0.15 eV. Unless it is said below, a deep level stays put while those edges move, so its depth changes by that edge's shift.", "The level (+1/0) is shallow: no deeper state of its electron was found by a search that began in PBEsol, and a hydrogen-like model with a calculated band mass of 0.084 free-electron masses binds it by under 0.01 eV.", "At a charge of +1, it has 4 Te at 2.69 Å, where Cu had 4 Te at 2.53 Å.", "These energies put the crystal 17 meV per atom above its competing phases of other formulas, which is within the functional's error, so it is taken as level with them, which narrows the chemical potentials' range or fixes them.", "At a charge of −1 the extra electrons spread widely from each of the search's usual starting structures that settled in PBEsol, whose conduction band lies too low. So four distorted starting structures were relaxed again at a k-point where that band lies 0.41 eV higher. None gave a settled structure with those electrons localised in the gap. A DX centre isn't ruled out."]}, "run_times": {"this_property": ["Our DFT code, r²SCAN single point, 2 runs (6 atoms): 8 s (64 k-points) and 9 s (243 k-points) on 4 vCPUs (AMD EPYC).", "Our DFT code, r²SCAN single point with band energies, 3 runs (6 atoms): from 9 s (147 k-points, bands at 4 k-points) to 16 s (144 k-points, bands at 87 k-points) on 4 vCPUs (AMD EPYC), summing to 38 s.", "Our DFT code, HSE06 single point with band energies (6 atoms, 147 k-points, bands at 4 k-points): 87 s on 16 vCPUs (AMD EPYC).", "Our DFT code, HSE06 single point (6 atoms, 147 k-points): 37 s on 16 vCPUs (AMD EPYC).", "Our DFT code, r²SCAN DFPT permittivity and Born charges with their ground state (6 atoms, 64 k-points): 4.2 min on 4 vCPUs (AMD EPYC).", "Our DFT code, r²SCAN DFPT Γ-point phonons with their ground state (6 atoms, 64 k-points): 18 min on 4 vCPUs (AMD EPYC).", "pydefect, finite-size charge corrections, 9 runs: 2 s each on 4 vCPUs (AMD EPYC), summing to 18 s.", "Its runs, timed or not, include those on the perfect crystal, and any on an element, but not those behind its hull of competing phases."]}}